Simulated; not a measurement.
{"formula": "Sb2SeS2", "space_group": "R-3m", "property": "point defect", "of": {"defect": "Se vacancy"}, "method": {"name": "HSE06 supercell at one k-point, with the atoms held where r²SCAN+rVV10 left them after a search in PBEsol, and corrected for its size", "program": "VASP 6.6.1, with our DFT code for the band gap and the permittivities, our DFT code for the step to the valence-band top, and pydefect 0.10.1 for the correction", "known_error": "Seven anion vacancies' levels were 0.5 eV from measured ones on average. Any check of this hybrid's levels against measurement, here or in the notes, used r²SCAN's step from the supercell's highest filled level to the valence-band top. None was repeated with the hybrid's own step, which is used here. That step is calculated in our DFT code, and is taken to be the same in VASP."}, "notes": ["Charges from +2 to 0 were calculated, in a supercell of 50 atoms whose images lie 10.4 Å apart. There, at one mean-value k-point, away from Γ, VASP relaxed seven defect structures with PBEsol, and then, with r²SCAN+rVV10, the best at each charge that the defect held. A relaxation stops, often at its first step in the second functional, once it is predicted to gain under 4 meV more in the first or 8 meV in the second, and that gain is counted. One that runs out of steps may have up to 50 meV left. The size correction (after Kumagai and Oba) uses a static permittivity of 13 to over 200 by axis.", "The remaining notes are on the crystal's structure and ground state.", "Without spin–orbit coupling, a narrow gap in r²SCAN+rVV10 of a compound of Sb, Te, Hg or Tl can be too wide as well as too narrow.", "With spin–orbit coupling a gap in r²SCAN+rVV10 is usually too narrow, so it needn't be nearer the real one than the gap without."], "caution": "Some of these results are doubtful; see the notes after them.", "structure": {"cell": {"a": 3.938, "c": 28.288}, "sites": [["Sb", "6c", 0, 0, 0.4013], ["Se", "3a", 0, 0, 0], ["S", "6c", 0, 0, 0.2158]], "relaxed_in": "r²SCAN+rVV10", "starting_structure": "a calculated one from the Open Quantum Materials Database"}, "values": {"host_band_gap_eV": 0.88, "stable_charges": [2, 0], "further_charges_may_be_stable": true, "transition_levels": [{"charges": "+2/0", "above_valence_band_eV": 0.75, "below_conduction_band_eV": 0.13}]}, "ground_state": {"method": "r²SCAN+rVV10", "program": "our DFT code", "energy_above_hull_meV_per_atom": 76, "magnetic_order": "none"}, "notes_on_the_results": {"notes": ["VASP then ran HSE06 on two of the defect's structures and on the perfect cell, with the atoms held. Those are the states that were stable in r²SCAN or might become so, and the hybrid hasn't tested any other charge. The valence-band top is the perfect cell's highest level, moved by HSE06's own step from its k-point to the true top, and the gap of 0.9 eV is HSE06's by our DFT code. These values leave out spin–orbit coupling, which narrows the ground state's gap by 0.11 eV. The step from the perfect cell's highest filled level to the valence-band top is 0.21 eV, by two HSE06 runs in our DFT code on r²SCAN+rVV10's structures: the perfect supercell at its one k-point, and the crystal's own cell on a k-mesh. Having only one k-point shifts that level, usually downwards through the exact exchange, and counting the step from it cancels that error.", "As the Fermi level rises through the gap, the defect's charge goes from +2 to 0. (+2/0) lies 0.75 eV above the valence-band top and 0.13 eV below the conduction-band bottom. It takes more than one electron at once (negative U), and there the charge +1 lies 0.13 eV higher by a hydrogen-like estimate. No negative state was found to be stable in the gap.", "Counting from the valence-band top, the study from r²SCAN+rVV10's energies, in the same gap, has (+2/0) at 0.74 eV.", "At a charge of +2, its 6 nearest Sb (at first 2.98 Å away) move by up to 0.3 Å inwards. At a charge of 0, its 6 nearest Sb (at first 2.98 Å away) move by up to 0.3 Å inwards.", "No run was made at a negative charge, since the search stops where PBEsol shows no level of the defect's own for more electrons, so such a state isn't ruled out."]}, "run_times": {"this_property": ["Our DFT code, r²SCAN single point, 2 runs (5 atoms): 3 s (100 k-points) and 5 s (392 k-points) on 4 vCPUs (AMD EPYC).", "Our DFT code, r²SCAN single point with band energies, 4 runs (5 atoms): from 7 s (242 k-points, bands at 33 k-points) to 11 s (242 k-points, bands at 104 k-points) on 4 vCPUs, summing to 32 s.", "Our DFT code, HSE06 single point with band energies (5 atoms, 121 k-points, bands at 5 k-points): 53 s on 16 vCPUs (Intel Xeon).", "Our DFT code, r²SCAN DFPT Γ-point phonons, permittivity and Born charges with their ground state (5 atoms, 392 k-points, further k-points of its own for the field's response): 44 s on 16 vCPUs (Intel Xeon).", "Our DFT code, r²SCAN DFPT Γ-point phonons with their ground state (5 atoms, 1,350 k-points): 30 s on 16 vCPUs (Intel Xeon).", "pydefect, finite-size charge corrections, 6 runs: 3 to 4 s each on 4 vCPUs, summing to 19 s.", "Our DFT code, HSE06 single point of the perfect supercell for the step to the valence-band top (50 atoms, 1 k-point): 26 s on 16 vCPUs (Intel Xeon).", "Our DFT code, HSE06 single point with band edges for the step to the valence-band top (5 atoms, 192 k-points): 20 s on 16 vCPUs (Intel Xeon).", "Its runs, timed or not, include those on the perfect crystal, and the semilocal search for the defect's structures."]}}